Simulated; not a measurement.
{"formula": "AmTaF7", "space_group": "P2_1/m", "property": "magnetic ground state among collinear orders", "method": {"name": "r²SCAN", "program": "dft", "known_error": "On compounds of Ce, Yb and the actinides in our tests, it told rightly whether a magnet has a net moment or is an antiferromagnet in 29 of 41, and gave moments to 30 of 43 that have no magnetic order."}, "notes": ["The moments are spins alone, and a site's is that within a sphere whose radius is about 0.4 of its atom's shortest bond.", "The values with spin–orbit coupling rest on a further run, with no atom moved and the spins started along c. All the others leave it out.", "Nearly all the compounds of Am from which the hull is built are copies of like elements' compounds, so a missing competing phase is likelier than usual.", "A partly filled 5f shell has several states in r²SCAN, and a calculation can end in one that is up to 0.1 eV per atom above the lowest, with another gap and another ranking of the magnetic orders. In our tests against measurement, r²SCAN bound trivalent americium too weakly, by about 0.8 eV for each Am atom, and tetravalent by 0.4. So it can make americium divalent where it really isn't.", "The moments on americium are the spins alone, without the orbital moment. In trivalent americium, the usual kind, the orbital moment cancels the spin, so americium may really have no moment.", "r²SCAN puts the filled 5f levels of americium too high and the empty ones too low, so the real gap may be much wider than r²SCAN's, as it was by 1.5 to 2 eV in our tests of three dioxides.", "The ground state's two gaps alone don't show whether spin–orbit coupling has inverted the bands.", "With spin–orbit coupling a gap in r²SCAN is usually too narrow, unless the bands are inverted, so it needn't be nearer the real one than the gap without."], "caution": "Some of these results are doubtful; see the notes after them.", "values": {"magnetic_order": "ferromagnetic", "kind_of_order_is_decided_in_this_method": true, "net_moment_μB_per_formula_unit": 7.0, "magnetisation_T": 0.69, "site_moments_μB": {"Am": 6.2, "Ta": 0.08}, "with_spin_orbit": {"sizes_of_spin_moments_μB": {"Am": 5.99}, "net_spin_moment_μB_per_formula_unit": 6.85}, "without_it_on_the_same_k_points": {"sizes_of_spin_moments_μB": {"Am": 6.2}, "net_spin_moment_μB_per_formula_unit": 7.0}, "list_of_orders": [{"order": "parallel spins", "energy_meV_per_magnetic_atom": 0}, {"order": "spins opposed in 1/4 of the Am–Am pairs at 4.41 Å, 1/4 at 5.56 Å and half at 6.71 Å", "energy_meV_per_magnetic_atom": 3.6}, {"order": "spins opposed in half of the Am–Am pairs at 4.41 Å, half at 5.56 Å and none at 6.71 Å", "energy_meV_per_magnetic_atom": 4.5}, {"order": "spins opposed in all of the Am–Am pairs at 4.41 Å, none at 5.56 Å and all at 6.71 Å", "energy_meV_per_magnetic_atom": 5.0}]}, "structure": {"cell": {"a": 4.884, "b": 7.237, "c": 6.714, "beta": 93.95}, "sites": [["Am", "2e", 0.0304, 0.25, 0.3149], ["Ta", "2e", 0.4651, 0.25, 0.7815], ["F", "2e", 0.165, 0.25, 0.9552], ["F", "2e", 0.5864, 0.25, 0.5033], ["F", "2e", 0.6472, 0.25, 0.053], ["F", "4f", 0.1921, 0.0754, 0.64], ["F", "4f", 0.3228, 0.5253, 0.2157]], "relaxed_in": "r²SCAN", "starting_structure": "a guess, made by putting other elements into another crystal's structure, with its cell estimated from like compounds, by learned potentials and a fit to DFT's volumes"}, "ground_state": {"method": "r²SCAN", "program": "dft", "energy_above_hull_meV_per_atom": 0}, "notes_on_the_results": {"notes": ["By their coarse meshes of k-points, the list's energies can be several meV off.", "This is the lowest state found from 13 collinear starts. The list's distances and energies, per Am, are from rougher runs with fewer k-points, on the structure relaxed from parallel spins. With the full k-points, and relaxed only where that promised a gain, the best other state of short period (spins opposed in half of the pairs at 4.41 Å, half at 5.56 Å and none at 6.71 Å) lies 4.5 meV per Am higher. An order that turns over less often, as with two layers up and two down, or unevenly, as with one spin in four, lies closer to parallel spins, at +3.5 meV per Am with the full k-points, but isn't counted as the best other state. The list leaves out further states, from +6.6 up."]}}